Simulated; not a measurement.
{"material": "amorphous SiO₂/largely crystalline HfO₂ with an oxide layer of 75% Li and 25% V", "family": "dipole layers between amorphous silica and largely crystalline hafnia", "design": {"dopant": "V", "codopant": "Li", "share": 75}, "added_cations_1e14_per_cm2": {"Li": 5.44, "V": 1.81}, "method": "Learned potentials made this structure. NEP89 quenched the two films, and PET-MAD relaxed them, and then, with every mass set to 25 u, melted the middle of the stack at 5000 K, held it at 3200 K for 4.5 ps, cooled it to 1400 K in 9 ps and then to 100 K, and relaxed it. r²SCAN at 500 eV (PAW, Γ point, dipole correction) then relaxed it for up to 12 steps, towards 0.12 eV/Å. Atoms tagged 0 stayed where the potentials put them, and those tagged 2 moved as one body. The undoped stacks' and crystalline oxides' values were calculated beforehand in the DFT code, with the same PAW files. A threshold shift is the vacuum step of a blank, which is the same stack with a layer of HfO₂, less this stack's.", "check_against_measurements": "This method missed its check: for six elements, differences between mean shifts were 0.32 V off, where 0.25 was allowed and predicting no change gives 0.44. That supports a large change's direction, and not its size. The other quantities are unchecked. No measured shift was compared for Li. No measured shift was compared for V.", "limits": "There is no silicon channel, gate metal or fixed charge, and the layer was put at the interface by hand. The potentials have no explicit long-range electrostatics. PET-MAD's energies favour large dipoles more than r²SCAN's do, so it probably exaggerates differences between layers. The slab's free faces can set its gap. The melt's height is fixed by an assumed volume for each oxide, which the added thickness mostly repeats.", "note": "This is one small glass. Its step scatters from glass to glass by 0.6 to 1.2 V, depending on the layer, so only the mean of many is a prediction. A state's shares are as the DFT code divides it among the atoms, and another division would give other shares.", "zero_of_the_shifts": "The blank only adds HfO₂ to HfO₂, which should shift nothing, yet its vacuum step lies 0.26 ± 0.05 V from that of the stack with no layer, for an unknown cause. So the zero of these shifts is unsure by about that much, and those from the blank were mostly more negative than the measured ones.", "threshold_shift_of_all_cells_V": {"mean": -0.813, "standard_error": 0.087, "cells": 126, "mean_from_the_stack_with_no_layer": -0.547}, "r2SCAN": {"vacuum_step_hafnia_less_silica_eV": -0.474, "slab_gap_eV": 2.45, "highest_filled_state_shares": {"O": 0.94, "Si": 0.0, "Hf": 0.06, "Li": 0.0, "V": 0.0}, "lowest_empty_state_shares": {"O": 0.29, "Si": 0.01, "Hf": 0.01, "Li": 0.01, "V": 0.68}, "threshold_shift_V": -0.793, "largest_force_left_eV_per_angstrom": 0.408, "dopants": {"Li": {"effective_coordination_number": 3.51, "oxygen_bond_angstrom": 1.989, "share_of_its_oxygens_on_Si": 0.39, "share_of_its_oxygens_on_Hf": 0.61}, "V": {"effective_coordination_number": 3.88, "oxygen_bond_angstrom": 1.705, "share_of_its_oxygens_on_Si": 0.25, "share_of_its_oxygens_on_Hf": 0.5}}, "Si_O_Si_bridges": 44, "oxygens_on_one_Si": 9, "O_O_bonds": 0}, "structure_from_the_learned_potentials": {"cell_angstrom": [10.5, 10.5, 28.0], "elements": "O O Si O O O O O O Si Si O Si Si Si O O O Si O O O Si O O O Si Si O O Si O O O Si O Si O O Si O O O O O Si O Si O Si Si O O Si Si Si O O O O O Si O O O O Si Si O O O O Hf O O Hf Hf O O Hf O O O Hf O O O O O O O O O Hf O O O Hf Hf O O Hf O Hf O O Hf O Hf O Hf O O O Hf O Hf Hf O O O O O Hf Hf O Hf Hf Hf Hf O O O O O O Hf O O O O Hf O O O Li O Li V Li O O O Li O Li O Li O V", "tags": "0111101110000010111110111110000101101110001000100110001101101110110101012112212111112221121122221122211112222121211112222211211211111122112222221111111111111111", "positions_angstrom": [[4.499, 5.243, 8.211], [2.182, 2.86, 9.813], [7.06, 4.069, 11.263], [5.97, 7.352, 15.003], [4.51, 7.598, 13.009], [5.368, 9.921, 8.04], [7.286, 3.617, 12.843], [8.082, 10.28, 10.873], [0.135, 6.173, 10.251], [0.792, 3.009, 8.861], [7.914, 2.068, 6.587], [8.447, 5.785, 8.72], [2.76, 0.124, 5.846], [0.438, 2.083, 6.076], [8.996, 6.213, 10.171], [2.792, 8.955, 5.433], [9.55, 3.846, 14.887], [0.983, 0.353, 11.025], [1.456, 5.923, 11.212], [8.246, 5.161, 11.137], [9.096, 6.5, 14.266], [0.823, 3.657, 5.692], [3.674, 7.868, 11.636], [5.856, 0.789, 10.047], [8.418, 7.698, 10.488], [9.288, 1.742, 12.318], [2.655, 2.781, 11.402], [3.788, 9.513, 8.234], [1.086, 4.467, 8.142], [6.609, 2.054, 5.582], [2.963, 7.455, 6.264], [4.495, 7.158, 10.399], [4.731, 3.863, 5.956], [7.406, 2.649, 10.493], [4.376, 5.557, 9.867], [4.02, 1.155, 5.428], [3.598, 3.555, 14.083], [9.146, 7.462, 18.825], [2.14, 7.345, 11.665], [8.201, 5.135, 7.263], [9.337, 1.757, 5.834], [6.716, 5.608, 6.694], [1.24, 2.59, 12.2], [8.079, 3.522, 7.291], [2.84, 0.066, 7.466], [6.01, 0.874, 8.456], [5.622, 4.716, 10.638], [5.057, 2.26, 6.114], [9.622, 5.495, 6.493], [0.107, 1.768, 11.386], [7.11, 1.102, 11.006], [3.342, 8.028, 7.741], [1.396, 0.926, 5.386], [5.08, 5.308, 6.681], [2.6, 0.0, 10.996], [5.783, 8.375, 13.754], [7.493, 1.018, 7.777], [3.431, 1.331, 11.398], [3.596, 3.659, 12.408], [1.676, 6.366, 6.281], [2.807, 5.277, 10.395], [7.968, 2.169, 13.281], [10.192, 2.562, 9.988], [4.261, 6.503, 5.883], [3.177, 9.699, 9.722], [0.887, 5.226, 12.521], [0.707, 5.04, 6.63], [8.233, 8.83, 11.627], [0.707, 1.94, 7.658], [2.362, 4.409, 14.666], [5.08, 1.998, 7.727], [6.734, 1.188, 12.584], [9.08, 4.737, 21.075], [1.948, 2.257, 18.667], [7.367, 5.088, 16.737], [3.828, 2.15, 22.18], [7.328, 2.151, 22.182], [5.523, 0.15, 18.835], [5.578, 6.1, 22.555], [0.399, 1.135, 18.539], [2.114, 5.108, 18.981], [8.999, 10.273, 18.952], [3.098, 0.284, 16.692], [0.481, 5.132, 14.572], [0.324, 8.874, 20.799], [9.081, 3.295, 22.604], [3.828, 8.873, 20.796], [0.302, 10.266, 17.062], [1.604, 10.223, 14.469], [3.832, 6.151, 20.596], [3.78, 8.157, 16.648], [9.286, 9.097, 15.21], [7.323, 8.872, 20.797], [9.073, 9.986, 21.082], [7.326, 6.153, 20.596], [9.074, 0.851, 22.554], [9.33, 2.212, 18.033], [2.008, 8.954, 17.301], [5.576, 9.989, 21.085], [7.333, 3.623, 20.788], [2.077, 3.292, 22.598], [0.436, 6.214, 18.442], [4.111, 5.476, 16.798], [7.414, 6.307, 18.482], [7.286, 10.15, 16.929], [0.329, 6.154, 20.595], [5.581, 4.739, 21.073], [5.577, 0.854, 22.561], [0.325, 7.396, 22.185], [2.101, 10.154, 18.971], [3.827, 7.397, 22.185], [7.05, 2.578, 17.164], [9.072, 8.541, 22.609], [5.658, 4.977, 18.887], [8.976, 3.815, 16.841], [6.947, 8.519, 12.606], [9.184, 8.889, 17.374], [0.327, 2.15, 22.179], [2.076, 6.097, 22.551], [3.831, 3.621, 20.786], [2.077, 0.851, 22.552], [0.324, 0.902, 20.595], [2.161, 7.549, 18.703], [7.346, 1.035, 18.403], [7.323, 7.397, 22.186], [4.441, 2.588, 17.515], [3.824, 6.379, 18.493], [2.076, 9.984, 21.08], [5.497, 4.024, 16.82], [5.818, 8.625, 16.707], [0.38, 7.756, 17.007], [9.053, 4.908, 18.824], [5.636, 7.56, 18.431], [7.612, 7.634, 16.866], [3.834, 0.902, 20.598], [2.076, 8.54, 22.608], [3.619, 1.203, 18.523], [8.202, 1.598, 14.721], [7.324, 0.903, 20.598], [0.329, 3.622, 20.785], [5.574, 8.544, 22.614], [2.08, 4.736, 21.073], [9.077, 6.099, 22.553], [5.579, 3.297, 22.6], [3.249, 9.44, 12.085], [6.818, 0.682, 15.399], [1.008, 1.965, 15.771], [4.081, 6.504, 15.293], [2.245, 1.014, 15.302], [4.775, 0.718, 13.304], [5.512, 9.764, 14.55], [4.995, 3.908, 14.804], [3.436, 1.9, 14.292], [2.062, 8.709, 13.527], [9.595, 8.751, 12.524], [9.915, 0.667, 15.194], [0.132, 5.138, 16.715], [7.542, 6.375, 15.357], [0.976, 7.39, 14.365], [9.881, 7.965, 14.108]]}, "structure_after_r2SCAN": {"cell_angstrom": [10.5, 10.5, 28.0], "elements": "O O Si O O O O O O Si Si O Si Si Si O O O Si O O O Si O O O Si Si O O Si O O O Si O Si O O Si O O O O O Si O Si O Si Si O O Si Si Si O O O O O Si O O O O Si Si O O O O Hf O O Hf Hf O O Hf O O O Hf O O O O O O O O O Hf O O O Hf Hf O O Hf O Hf O O Hf O Hf O Hf O O O Hf O Hf Hf O O O O O Hf Hf O Hf Hf Hf Hf O O O O O O Hf O O O O Hf O O O Li O Li V Li O O O Li O Li O Li O V", "tags": "0111101110000010111110111110000101101110001000100110001101101110110101012112212111112221121122221122211112222121211112222211211211111122112222221111111111111111", "positions_angstrom": [[4.499, 5.243, 8.211], [2.213, 2.893, 9.724], [7.114, 4.246, 11.256], [5.97, 7.388, 14.802], [4.543, 7.585, 12.819], [5.368, 9.921, 8.04], [7.3, 3.838, 12.825], [8.134, 10.433, 10.851], [0.145, 6.387, 10.084], [0.792, 3.009, 8.861], [7.914, 2.068, 6.587], [8.447, 5.785, 8.72], [2.76, 0.124, 5.846], [0.438, 2.083, 6.076], [9.006, 6.364, 10.094], [2.792, 8.955, 5.433], [9.452, 3.718, 14.127], [1.019, 0.382, 10.991], [1.476, 6.04, 10.995], [8.304, 5.356, 11.143], [9.091, 6.413, 14.005], [0.823, 3.657, 5.692], [3.686, 7.954, 11.499], [5.95, 0.902, 10.062], [8.369, 7.852, 10.25], [9.388, 1.76, 12.362], [2.699, 2.806, 11.284], [3.788, 9.513, 8.234], [1.086, 4.467, 8.142], [6.609, 2.054, 5.582], [2.963, 7.455, 6.264], [4.513, 7.264, 10.253], [4.731, 3.863, 5.956], [7.462, 2.813, 10.513], [4.419, 5.646, 9.824], [4.02, 1.155, 5.428], [3.568, 3.58, 13.879], [9.16, 7.161, 18.485], [2.144, 7.448, 11.498], [8.201, 5.135, 7.263], [9.337, 1.757, 5.834], [6.716, 5.608, 6.694], [1.317, 2.627, 12.135], [8.079, 3.522, 7.291], [2.84, 0.066, 7.466], [6.01, 0.874, 8.456], [5.683, 4.876, 10.609], [5.057, 2.26, 6.114], [9.622, 5.495, 6.493], [0.159, 1.787, 11.385], [7.18, 1.278, 11.087], [3.342, 8.028, 7.741], [1.396, 0.926, 5.386], [5.08, 5.308, 6.681], [2.632, 0.042, 10.966], [5.776, 8.41, 13.57], [7.493, 1.018, 7.777], [3.486, 1.37, 11.27], [3.641, 3.728, 12.219], [1.676, 6.366, 6.281], [2.831, 5.371, 10.263], [8.303, 2.61, 13.405], [10.214, 2.576, 9.996], [4.261, 6.503, 5.883], [3.181, 9.676, 9.715], [0.882, 5.256, 12.238], [0.707, 5.04, 6.63], [8.227, 8.928, 11.451], [0.707, 1.94, 7.658], [2.316, 4.44, 14.416], [5.08, 1.998, 7.727], [6.924, 1.392, 12.681], [9.072, 4.434, 20.682], [1.986, 1.983, 18.36], [7.344, 4.852, 16.302], [3.82, 1.847, 21.787], [7.32, 1.848, 21.789], [5.511, -0.263, 18.298], [5.57, 5.796, 22.162], [0.421, 0.886, 18.16], [2.074, 4.84, 18.575], [9.042, 9.996, 18.604], [2.956, 0.056, 16.266], [0.428, 5.082, 14.222], [0.316, 8.571, 20.406], [9.073, 2.992, 22.211], [3.82, 8.57, 20.403], [0.294, 9.997, 16.688], [1.352, 10.381, 14.029], [3.824, 5.848, 20.204], [3.803, 7.994, 16.463], [9.192, 9.024, 14.905], [7.315, 8.569, 20.404], [9.065, 9.683, 20.689], [7.318, 5.85, 20.204], [9.066, 0.548, 22.162], [9.314, 1.888, 17.603], [1.944, 8.669, 16.938], [5.568, 9.686, 20.692], [7.325, 3.32, 20.396], [2.069, 2.99, 22.205], [0.378, 5.861, 18.04], [4.079, 5.316, 16.487], [7.426, 6.017, 18.114], [7.4, 10.014, 16.541], [0.321, 5.851, 20.202], [5.573, 4.436, 20.68], [5.569, 0.551, 22.168], [0.317, 7.093, 21.792], [2.098, 9.888, 18.575], [3.819, 7.094, 21.792], [6.986, 2.52, 17.217], [9.064, 8.238, 22.216], [5.63, 4.722, 18.516], [8.829, 3.421, 16.359], [6.974, 8.568, 12.44], [9.176, 8.623, 17.06], [0.319, 1.847, 21.786], [2.068, 5.794, 22.158], [3.823, 3.318, 20.394], [2.069, 0.548, 22.159], [0.316, 0.599, 20.203], [2.054, 7.289, 18.348], [7.41, 0.803, 18.056], [7.315, 7.094, 21.793], [4.378, 2.266, 16.984], [3.788, 6.23, 18.154], [2.068, 9.682, 20.687], [5.435, 3.826, 16.567], [5.814, 8.576, 16.65], [0.322, 7.438, 16.6], [9.024, 4.6, 18.444], [5.64, 7.314, 18.213], [7.556, 7.463, 16.634], [3.826, 0.599, 20.205], [2.068, 8.237, 22.215], [3.608, 0.922, 18.102], [8.186, 1.887, 14.884], [7.316, 0.6, 20.206], [0.321, 3.32, 20.392], [5.566, 8.241, 22.221], [2.072, 4.434, 20.68], [9.069, 5.796, 22.16], [5.571, 2.994, 22.207], [3.273, 9.495, 12.055], [7.127, 0.328, 14.761], [0.904, 1.896, 15.648], [4.217, 6.44, 15.024], [2.121, 0.992, 15.011], [4.942, 0.898, 13.301], [5.507, 9.822, 14.286], [4.991, 3.877, 14.537], [3.328, 1.938, 14.091], [1.874, 8.802, 13.197], [9.626, 8.697, 12.282], [10.029, 0.415, 14.987], [-0.045, 4.786, 16.265], [7.439, 6.238, 15.01], [0.971, 7.386, 14.089], [9.855, 7.893, 13.844]]}, "run_times": ["melt and quench of 2 cells with the learned potential PET-MAD, 64 runs (160 atoms): 2,052 to 5,844 s each on 4 vCPUs (AMD EPYC, Intel Xeon).", "r²SCAN relaxation, 127 runs (160 atoms): 99 to 671 s each on 16 vCPUs (AMD EPYC, Intel Xeon).", "HSE06 single point, 4 runs (160 atoms): 463 to 882 s each on 16 vCPUs (AMD EPYC, Intel Xeon)."]}